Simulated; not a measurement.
{"material": "amorphous Si₅₈Li₂₈Al₁₄ oxide", "family": "silicate glasses and oxynitrides", "design": {"base": "Si", "second": "Al", "second_percent": 14, "third": "Li", "third_percent": 28, "fourth": null, "fourth_percent": 0, "nitrogen": 0}, "nominal_atomic_percent": {"Al": 5.58, "Li": 11.16, "O": 60.16, "Si": 23.11}, "method": "The learned potential PET-MAD-S 1.6 cooled 6 melts of about 100 atoms (starting temperature 4200 to 4500 K) at 120 K/ps, with its pressure corrected to DFT's, to 45% of their starting temperature, and then to 300 K in a few ps. r²SCAN+rVV10 then relaxed each glass's atoms and volume at 0 K. Springs kept the hot anions from pairing. So fast a quench leaves more disorder than a real glass has, and the composition may really crystallise or unmix. VASP then calculated the cells in r²SCAN+rVV10 at one k-point, without spin. A cell counts as relaxed if no force is over 0.15 eV/Å. A learned potential proposes how the ions follow a strain or a field, and directions in which it slides are pinned. That can leave one cell's modulus a fifth too high. The moduli are Voigt's averages, an upper bound. Neighbours are counted within 1.32 times the cation's usual distance to its three nearest anions, and their means are over the cations. The mean bond length averages each kind of bond's median. The formation energy is from the elements' crystals and molecules, whose runs had their own cutoff and k-meshes, with no correction. The electrons' responses are plain r²SCAN's. The spectrum is of independent electrons on a finer mesh, with the empty bands raised by HSE06's shift. Tauc's line is fitted where α is 30,000 to 200,000 per cm, and no gap is given where it ends well below the cells' lowest transitions. The index is at 633 nm, from ε∞ in a finite field, with that spectrum's dispersion.", "check_against_measurements": {"summary": "Against measurements on dense films and bulk glasses of oxides and oxynitrides, this method's mean error, and its root-mean-square error in a change, were: density 1% low and 5% (45 cases); Young's modulus 18% low and 21% (29 cases); index 1% high and 3% (34 cases); dielectric constant κ 3% low and 37% (76 cases); Tauc gap 13% low and 23% (31 cases, and 1 with no value). Over amorphous materials of all sorts, they were 1% high and 2% for 50 bond lengths, and 1% high and 13% for 53 coordination numbers. No formation energy or thermal conductivity was compared.", "properties": {"density": {"bar": "met", "least_change_taken_as_resolved": "12%"}, "Young's modulus": {"bar": "missed, with an error in a change of 21% (23% among films), against a bar of 11% and 64% for predicting no change", "least_change_taken_as_resolved": "26%"}, "refractive index": {"bar": "missed, with an error in a change of 4.1% among films, against a bar of 3.5% and 19% for predicting no change", "least_change_taken_as_resolved": "7%"}, "dielectric constant κ": {"bar": "missed, with an error in a change of 37% (45% among films), against a bar of 15% and 90% for predicting no change", "least_change_taken_as_resolved": "57%"}, "Tauc gap": {"bar": "missed, with an error in a change of 23%, against a bar of 9% and 39% for predicting no change", "least_change_taken_as_resolved": "26%"}, "mean bond length": {"bar": "missed, with an error in a change of 2.7% among films, against a bar of 2% and 22% for predicting no change", "least_change_taken_as_resolved": "4%"}, "mean coordination number": {"bar": "missed, with an error in a change of 13% (15% among films), against a bar of 10% and 69% for predicting no change", "least_change_taken_as_resolved": "17%"}}}, "density_g_per_cm3": {"mean": 2.372, "standard_error": 0.028, "cells": 6}, "youngs_modulus_gpa": {"mean": 69.594, "standard_error": 1.646, "cells": 6}, "refractive_index": {"mean": 1.526, "standard_error": 0.008, "cells": 4}, "static_dielectric_constant": {"mean": 5.529, "standard_error": 0.172, "cells": 4}, "tauc_gap_ev": {"mean": 6.682, "standard_error": 0.22, "cells": 4}, "mean_coordination": {"mean": 3.962, "standard_error": 0.027, "cells": 6}, "mean_bond_length_angstrom": {"mean": 1.751, "standard_error": 0.005, "cells": 6}, "formation_energy_ev_per_atom": {"mean": -2.912, "standard_error": 0.007, "cells": 6}, "reuss_lower_bound_on_youngs_modulus_gpa": 60.539, "neighbours": {"Al": {"O": {"number": 4.121, "median_distance_angstrom": 1.763}}, "Li": {"O": {"number": 3.791, "median_distance_angstrom": 2.021}}, "O": {"Al": {"number": 0.379, "median_distance_angstrom": 1.763}, "Li": {"number": 0.708, "median_distance_angstrom": 2.021}, "Si": {"number": 1.54, "median_distance_angstrom": 1.624}}, "Si": {"O": {"number": 4.007, "median_distance_angstrom": 1.624}}}, "spectrum": {"note": "Near and below the gap it includes the defect states that so fast a quench leaves.", "photon_energy_ev": [5.7, 6.2, 6.7, 7.2, 7.7, 8.2, 8.7, 9.2, 9.7], "epsilon_2": [0.01, 0.006, 0.026, 0.075, 0.163, 0.285, 0.488, 0.732, 0.993]}, "notes_on_the_results": {"remarks": ["HSE06's highest filled and lowest empty levels at Γ, which may be a defect's, lie 6.09, 6.30, 5.56, 6.03 eV apart in the cells. It puts the six levels on each side of the gap 1.16 eV further apart, on average, than r²SCAN does.", "Tauc's line is fitted to the cells' mean r²SCAN spectrum of independent electrons, raised by that much, where α is 30,000 to 200,000 cm⁻¹. α first reaches 10,000 cm⁻¹ at 6.95 eV and 100,000 cm⁻¹ at 8.55 eV.", "The cells' own indices are 1.545, 1.532, 1.514, 1.512, and those cells' mean density is 2.393 g/cm³."]}, "run_times": ["melt and quench on the learned potential PET-MAD-S 1.6 (with VASP's single points, to correct its pressure), 6 runs (98 to 102 atoms): 2,990 to 7,103 s each on 4 vCPUs (AMD EPYC, Intel Xeon).", "r²SCAN+rVV10 relaxation in VASP, 6 runs (98 to 102 atoms): 203 to 361 s each on 16 vCPUs (AMD EPYC, Intel Xeon).", "r²SCAN response to a field in VASP, 4 runs (98 to 102 atoms): 625 to 1,299 s each on 16 vCPUs (AMD EPYC, Intel Xeon).", "r²SCAN+rVV10 force constants in VASP, 4 runs (98 to 102 atoms): 407 to 617 s each on 16 vCPUs (AMD EPYC, Intel Xeon).", "r²SCAN+rVV10 elastic constants in VASP, 6 runs (98 to 102 atoms): 549 to 1,214 s each on 16 vCPUs (AMD EPYC, Intel Xeon).", "HSE06 levels in VASP, 4 runs (98 to 102 atoms): 110 to 142 s each on 16 vCPUs (AMD EPYC, Intel Xeon).", "r²SCAN optical spectrum in VASP, 4 runs (98 to 102 atoms): 435 to 763 s each on 16 vCPUs (AMD EPYC, Intel Xeon).", "r²SCAN response to a field in VASP (again, by damped steps, as the Born charges had missed their sum rule) (99 atoms): 1,650 s on 16 vCPUs (AMD EPYC)."]}